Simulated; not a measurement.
{"formula": "MgCu5Au6", "space_group": "Immm", "property": "electric field gradients and quadrupole couplings", "method": {"name": "r²SCAN", "program": "dft", "known_error": "These runs use's own PAW data, which differ from the ground state's."}, "notes": ["The gradients are for atoms at rest. Vzz is the tensor's principal value of largest size. A coupling is the size of eQVzz/h, for the isotope's tabulated quadrupole moment Q (Stone, IAEA, INDC(NDS)-0833, 2021). A site's number counts its element's sites in the structure's order.", "Spin–orbit coupling is left out, which can move the gradients at and beside Au. In our tests it moved some heavy elements' by next to nothing, and Bi's in Bi₂Se₃ by over half."], "caution": "Some of these results are doubtful; see the notes after them.", "values": {"sites": {"Mg": {"Vzz_1e21_V_per_m2": -0.14, "asymmetry": 0.03, "isotope": "25Mg", "quadrupole_coupling_size_MHz": 0.678, "highest_NQR_line_MHz": 0.203}, "Cu1": {"Vzz_1e21_V_per_m2": 0.44, "asymmetry": 0.81, "isotope": "63Cu", "quadrupole_coupling_size_MHz": 2.32, "highest_NQR_line_MHz": 1.28}, "Cu2": {"Vzz_1e21_V_per_m2": -0.53, "asymmetry": 0.05, "isotope": "63Cu", "quadrupole_coupling_size_MHz": 2.8, "highest_NQR_line_MHz": 1.4}, "Cu3": {"Vzz_1e21_V_per_m2": -1.04, "asymmetry": 0.06, "isotope": "63Cu", "quadrupole_coupling_size_MHz": 5.53, "highest_NQR_line_MHz": 2.77}, "Au1": {"Vzz_1e21_V_per_m2": -6.93, "asymmetry": 0.82, "Vzz_axis": "along c", "isotope": "197Au", "quadrupole_coupling_size_MHz": 91.7, "highest_NQR_line_MHz": 50.7}, "Au2": {"Vzz_1e21_V_per_m2": 7.52, "asymmetry": 0.25, "Vzz_axis": "at 55° to its shortest bond (to Cu)", "isotope": "197Au", "quadrupole_coupling_size_MHz": 99.4, "highest_NQR_line_MHz": 50.2}}}, "structure": {"cell": {"a": 4.147, "b": 6.939, "c": 12.446}, "sites": [["Mg", "2a", 0, 0, 0], ["Cu", "2d", 0.5, 0, 0.5], ["Cu", "4i", 0, 0, 0.3292], ["Cu", "4j", 0.5, 0, 0.1629], ["Au", "4h", 0, 0.2381, 0.5], ["Au", "8l", 0, 0.256, 0.1684]], "relaxed_in": "r²SCAN", "starting_structure": "a calculated one from the Alexandria database"}, "ground_state": {"method": "r²SCAN", "program": "dft", "energy_above_hull_meV_per_atom": 20, "magnetic_order": "none"}, "notes_on_the_results": {"notes": ["At Au1, a coarser mesh of k-points changes the gradient by 12%.", "At Au2, a coarser mesh of k-points changes the gradient by 8%.", "By Löwdin's projections in the DFT code, Au1's d orbitals hold 9.78 electrons, and dxy + dx²−y² − (dxz + dyz)/2 − dz² is +0.01, with z along the axis of Vzz; Au2's d orbitals hold 9.77 electrons, and dxy + dx²−y² − (dxz + dyz)/2 − dz² is −0.01, with z along the axis of Vzz. These counts move charge from anions to cations, so they compare only between sites with like neighbours, and to about 0.03 electron. A positive imbalance makes Vzz more positive, but uneven p orbitals, which aren't counted, often outweigh it.", "The gradient at Au1 and Au2 is less sure than the known error says. Those of linear gold(I) were 11 to 38% too small, and those of square-planar gold(III) up to 1.9 mm/s off, most of all where the measured one is near zero.", "At Mg, Cu1, Cu2 and Cu3, a coarser mesh of k-points may change the gradient by up to a quarter, or by 0.04 × 10²¹ V/m² where it is small.", "Where the asymmetry is near 1, Vzz's sign and axis say little."]}, "run_times": {"this_property": ["r²SCAN single point with electric field gradients (12 atoms, 1,080 k-points): 3.1 min on 4 vCPUs (Intel Xeon).", "r²SCAN single point with electric field gradients on a coarser k-mesh as a check (12 atoms, 480 k-points): 93 s on 4 vCPUs (Intel Xeon).", "r²SCAN single point (12 atoms, 480 k-points): 84 s on 4 vCPUs (Intel Xeon).", "Together these used 24 vCPU-minutes."]}}